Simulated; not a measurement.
{"formula": "La2Cu4AlSn3", "space_group": "P-4m2", "property": "plasma frequency and Fermi velocity", "method": {"name": "r²SCAN", "program": "The DFT code and BoltzTraP2 26.3.1", "known_error": "In our tests on 28 metals, its plasma frequencies missed the measured ones by 13% in the median and were mostly too high, most of all in the magnets Fe and FeSn, at 1.7 and 2.6 times the measured."}, "notes": ["BoltzTraP2 interpolated the bands from 252 irreducible k-points. The sums over the Fermi surface are at 300 K, without spin–orbit coupling. The plasma frequency is Drude's, unscreened. All electrons are taken to have one mean free path λ, which isn't calculated. Correlations that make electrons heavier are left out."], "structure": {"cell": {"a": 4.4, "c": 10.667}, "sites": [["La", "2g", 0, 0.5, 0.246], ["Cu", "1a", 0, 0, 0], ["Cu", "1b", 0.5, 0.5, 0], ["Cu", "2g", 0, 0.5, 0.6281], ["Al", "1c", 0.5, 0.5, 0.5], ["Sn", "1d", 0, 0, 0.5], ["Sn", "2g", 0, 0.5, 0.8698]], "relaxed_in": "r²SCAN", "starting_structure": "a calculated one from the Alexandria database"}, "values": {"plasma_frequency_eV": 4.49, "rms_fermi_velocity_1e5_m_per_s": 6.58, "resistivity_times_mean_free_path_1e-16_ohm_m2": 16.7, "lowest_plasma_frequency_eV": 3.58, "highest_plasma_frequency_eV": 4.88, "resistivity_times_mean_free_path_along_best_axis_1e-16_ohm_m2": 14.2, "resistivity_times_mean_free_path_along_worst_axis_1e-16_ohm_m2": 25.9}, "ground_state": {"method": "r²SCAN", "program": "dft", "energy_above_hull_meV_per_atom": 13, "magnetic_order": "none"}, "notes_on_the_results": {"notes": ["The plasma frequency is 4.88 eV in the ab plane and 3.58 along c, with a root mean square of 4.49. On their own k-mesh, these sums have 0.37 states per eV and atom at the Fermi level.", "The resistivity times λ is 14.2 × 10⁻¹⁶ Ω m² in the ab plane and 25.9 along c, with a harmonic mean of 16.7."]}, "run_times": {"this_property": ["r²SCAN single point with band energies (10 atoms, 256 k-points, bands at 50 k-points): 35 s on 4 vCPUs (AMD EPYC).", "r²SCAN single point with band energies, 4 runs (10 atoms, 256 k-points): from 14 s (bands at 105 k-points) to 33 s (bands at 320 k-points) on 16 vCPUs (AMD EPYC), summing to 93 s.", "BoltzTraP2, band interpolation and Boltzmann transport, 3 runs (10 atoms, 5 bands): from 5 s (252 irreducible k-points) to 6 s (105 irreducible k-points) on 4 vCPUs (Intel Xeon), summing to 17 s.", "Together these used 28 vCPU-minutes."]}}